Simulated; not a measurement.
{"formula": "YScZn2Sn2", "space_group": "P6_3/mmc", "property": "Bader charges", "method": {"name": "r²SCAN, with Bader's analysis of the density", "program": "our DFT code", "known_error": "In our tests on over 100 crystals, our DFT code's and VASP's mean charges of an element differed by 0.01 e in the median, and by about 0.3 e at most, in perchlorates, where our DFT code's match a calculation with all the electrons."}, "notes": ["A Bader charge is not an oxidation state: in a salt it's usually smaller, and in an alloy it also counts how the atoms share the space.", "Our own script averages the atoms' charges, and gives any maximum of the density on a bond between two like atoms of a non-metal or metalloid to those atoms.", "Electrons between the atoms, as in an electride, count as an atom's unless the density has a maximum there.", "The values leave out spin–orbit coupling."], "caution": "The crystal's structure or ground state is in some doubt; see the notes after the results.", "structure": {"cell": {"a": 4.429, "c": 15.397}, "sites": [["Y", "2b", 0, 0, 0.25], ["Sc", "2a", 0, 0, 0], ["Zn", "4f", "1/3", "2/3", 0.1566], ["Sn", "4f", "1/3", "2/3", 0.6069]], "relaxed_in": "r²SCAN", "starting_structure": "a calculated one from the Open Quantum Materials Database"}, "values": {"mean_charges_e": {"Y": 1.58, "Sc": 1.49, "Zn": -0.42, "Sn": -1.11}, "mean_basin_volumes_Å3": {"Y": 16.3, "Sc": 13.3, "Zn": 18.6, "Sn": 32.0}}, "ground_state": {"method": "r²SCAN", "program": "our DFT code", "energy_above_hull_meV_per_atom": 30, "magnetic_order": "none"}, "notes_on_the_results": {"notes": ["The remaining notes are on the crystal's structure and ground state.", "The crystal lies 30 meV per atom above another structure of this formula, one from OQMD in space group P6_3/mmc too but with its atoms arranged differently."]}, "run_times": {"this_property": ["Our DFT code, r²SCAN single point with Bader charges (12 atoms, 484 k-points): 68 s on 4 vCPUs (Intel Xeon)."]}}